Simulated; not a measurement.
{"formula": "NaSrAuSe2", "space_group": "P2/c", "property": "Mössbauer parameters", "of": {"nucleus": "197Au"}, "method": {"name": "r²SCAN+rVV10", "program": "dft", "known_error": "Those of linear gold(I) were 11 to 38% too small, and those of square-planar gold(III) up to 1.9 mm/s off, most of all where the measured one is near zero."}, "notes": ["Spin–orbit coupling is left out, which can move the gradients at and beside Au. In our tests it moved some heavy elements' by next to nothing, and Bi's in Bi₂Se₃ by over half.", "The line was fitted to shifts from −1.47 to +2.45 mm/s, so one outside that range may be further off.", "The remaining notes are on the crystal's structure and ground state.", "The gap in r²SCAN+rVV10 is typically 20 to 30% too narrow, by our tests.", "With spin–orbit coupling a gap in r²SCAN+rVV10 is usually too narrow, so it needn't be nearer the real one than the gap without."], "structure": {"cell": {"a": 7.238, "b": 4.809, "c": 7.946, "beta": 103.19}, "sites": [["Na", "2e", 0, 0.4721, 0.25], ["Sr", "2f", 0.5, 0.7992, 0.25], ["Au", "2a", 0, 0, 0], ["Se", "4g", 0.2807, 0.2903, 0.0393]], "relaxed_in": "r²SCAN+rVV10", "starting_structure": "a calculated one from the Alexandria database"}, "values": {"sites": {"Au": {"isomer_shift_mm_per_s": null, "quadrupole_splitting_mm_per_s": -5.37, "Vzz_1e21_V_per_m2": -50.6, "asymmetry": 0.06, "Vzz_axis": "towards a neighbouring Se"}}}, "ground_state": {"method": "r²SCAN+rVV10", "program": "dft", "energy_above_hull_meV_per_atom": 30, "magnetic_order": "none"}, "notes_on_the_results": {"notes": ["The parameters are for atoms at rest. Velocities are for the γ ray of 77.3 keV. The splitting has the sign of eQVzz, for the ground level's tabulated quadrupole moment Q of +547 mb (Stone, IAEA, INDC(NDS)-0833, 2021).", "At Au the isomer shift comes out as +3.01 mm/s.", "By Löwdin's projections in the DFT code, Au's d orbitals hold 9.72 electrons, and dxy + dx²−y² − (dxz + dyz)/2 − dz² is +0.22, with z along the axis of Vzz. These counts move charge from anions to cations, so they compare only between sites with like neighbours, and to about 0.03 electron. A positive imbalance makes Vzz more positive, but uneven p orbitals, which aren't counted, often outweigh it.", "The isomer shift is against a source in Pt, from the density at the nucleus by a straight line that is fitted to the measured shifts of 12 sites. It misses those by nearly a fifth of their range, so the shift isn't given as a value."]}, "run_times": {"this_property": ["r²SCAN+rVV10 single point with electric field gradients (10 atoms, 150 k-points): 57 s on 4 vCPUs (Intel Xeon).", "r²SCAN+rVV10 single point (10 atoms, 150 k-points): 5 s on 16 vCPUs (AMD EPYC).", "Together these used 5.1 vCPU-minutes."]}}